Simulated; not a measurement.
{"formula": "CaMg2WO6", "space_group": "R3", "property": "relaxed structure and formation energy", "method": {"name": "r²SCAN", "program": "dft", "known_error": "On oxides and halides in our tests, it missed measured formation enthalpies by 0.07 eV per atom and volumes by 1% on average. Its competing phases and elements may have used any of our builds. Put on one zero, their energies agreed within 0.13 meV per atom in nine of ten, but about one magnetic run in fifty ended in another state."}, "notes": ["A learned potential took the relaxation's first steps, and DFT finished it. No distortion of lower symmetry was looked for, except any that an order of spins or orbitals brings, so the crystal may be unstable against one.", "The values with spin–orbit coupling rest on a further run, with no atom moved. All the others leave it out.", "The hull is built from a list of measured and predicted phases of these elements, in the same method. Most of those were relaxed by a learned potential and then loosely by DFT, which in a few left the potential's cell as it was.", "In our tests the cohesive energies of 22 transition metals missed by 0.4 eV per atom on average, and a compound carries its elements' errors in proportion.", "A label such as Mg1 counts that element's sites, in the structure's order.", "The formation energy is relative to fcc Ca, hcp Mg, bcc W and O₂ molecules.", "Our list of phases has no other structure of this formula, so none was compared.", "In a wide-gap oxide of Ti, V, Nb, Ta, Mo or W, the gap in r²SCAN is typically 0 to 15% below the measured edge of absorption, by our tests.", "With spin–orbit coupling a gap in r²SCAN is usually too narrow, so it needn't be nearer the real one than the gap without."], "values": {"formation_energy_eV_per_atom": -2.831, "energy_above_hull_meV_per_atom": 83, "cohesive_energy_eV_per_atom": 5.88, "band_gap_eV": 3.81, "gap_is_direct": false, "least_direct_gap_eV": 3.84, "density_g_per_cm3": 5.33, "volume_Å3_per_atom": 11.49, "magnetic_order": "none", "formation_energy_with_spin_orbit_eV_per_atom": -2.826, "band_gap_with_spin_orbit_eV": 3.66, "least_direct_gap_with_spin_orbit_eV": 3.69, "dimensions_of_bonding": 3, "is_polar": true, "nearest_neighbours_Å": {"W–O": 1.89, "Mg–O": 1.98, "Ca–O": 2.23}, "neighbours": {"Ca": "6 O (3 at 2.23 and 3 at 2.46 Å) [CaO₆ octahedron, uneven bonds, angles 76 to 107°]", "Mg1": "6 O (3 at 1.98 and 3 at 2.23 Å) [MgO₆ octahedron, uneven bonds, angles 76 to 103°]", "Mg2": "6 O (3 at 2.11 and 3 at 2.15 Å) [MgO₆ octahedron, angles 73 to 100°]", "W": "6 O (3 at 1.89 and 3 at 1.97 Å) [WO₆ octahedron, angles 80 to 99°]", "O1": "1 W at 1.89 Å, 2 Mg at 2.11 and 2.23 Å and 1 Ca at 2.46 Å", "O2": "1 W at 1.97 Å, 2 Mg at 1.98 and 2.15 Å and 1 Ca at 2.23 Å"}, "shortest_distances_of_other_pairs_Å": {"Mg–W": 2.88, "Ca–Mg": 3.1, "Ca–W": 3.72, "Mg–Mg": 3.85}, "lowest_mixture_of_other_formulas": [{"formula": "CaWO4", "space_group": "I4_1/a", "share_of_atoms": 0.6, "formation_energy_eV_per_atom": -2.876, "structure_is_from": "the Materials Project"}, {"formula": "MgO", "space_group": "Fm-3m", "share_of_atoms": 0.4, "formation_energy_eV_per_atom": -2.973, "structure_is_from": "the Materials Project"}], "energy_above_that_mixture_meV_per_atom": 83}, "structure": {"cell": {"a": 5.282, "c": 14.267}, "sites": [["Ca", "3a", 0, 0, 0], ["Mg", "3a", 0, 0, 0.217], ["Mg", "3a", 0, 0, 0.7192], ["W", "3a", 0, 0, 0.5173], ["O", "9b", 0.0258, 0.3445, 0.121], ["O", "9b", 0.0767, 0.7054, 0.2761]], "relaxed_in": "r²SCAN", "before_relaxation": {"source": "a calculated one from the Alexandria database", "space_group": "R3", "cell": {"a": 5.352, "c": 14.507}, "sites": [["Ca", "3a", 0, 0, 0], ["Mg", "3a", 0, 0, 0.2148], ["Mg", "3a", 0, 0, 0.7192], ["W", "3a", 0, 0, 0.5167], ["O", "9b", 0.0241, 0.3435, 0.1183], ["O", "9b", 0.0724, 0.7017, 0.2737]]}}, "notes_on_the_results": {"notes": ["Through its 6 O, Ca shares a face with 1 Mg, edges with 3 Mg, and corners with 3 Mg and 6 W. Through its 6 O, Mg1 shares a face with 1 Ca, edges with 3 W, and corners with 3 Ca and 6 Mg (Mg–O–Mg 125 to 141°). Through its 6 O, Mg2 shares a face with 1 W, edges with 3 Ca, and corners with 6 Mg (Mg–O–Mg 125 to 141°) and 3 W. Through its 6 O, W shares a face with 1 Mg, edges with 3 Mg, and corners with 6 Ca and 3 Mg.", "No moments survive from a start with parallel spins.", "The band gap is indirect, from a point near k = (0.42, −0.37, 0.17) to a point near k = (0.42, −0.05, 0.43). At their nearest, the two edges' k-points lie 0.29 Å⁻¹ apart. The least direct gap lies at the zone-boundary point k = (0.5, 0, 0.5). Here k is in the reciprocal axes of the conventional cell."]}, "run_times": {"relaxation_and_ground_state": ["The learned potential PET-MAD, first guess at the structure, which DFT may not use (10 atoms): 20 s on 4 vCPUs (AMD EPYC).", "r²SCAN single point, 3 runs (10 atoms): from 7 s (4×4×4 k-mesh) to 15 s (7×7×7 k-mesh) on 4 vCPUs (AMD EPYC), summing to 31 s.", "r²SCAN relaxation (10 atoms, 98 k-points, 5 steps): 11 s on 4 vCPUs (AMD EPYC).", "r²SCAN single point with band energies, 3 runs (10 atoms, 98 k-points): from 11 s (bands at 30 k-points) to 15 s (bands at 92 k-points) on 4 vCPUs (AMD EPYC), summing to 40 s.", "r²SCAN+SOC single point with band energies (10 atoms, 4×4×4 k-mesh, bands at 12 k-points): 17 s on 4 vCPUs (AMD EPYC).", "r²SCAN+SOC single point with band energies (10 atoms, 4×4×4 k-mesh, with a search for the band edges over many further k-points): 8 s on 16 vCPUs (AMD EPYC).", "Together these used 10 vCPU-minutes."]}}